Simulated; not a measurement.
{"formula": "SrTa2O6", "space_group": "Pnma", "property": "a calculation that gave no result", "of": "the paramagnet's gap, local moments and mass enhancement, from its d electrons' repulsion", "method": {"name": "DFT+DMFT, starting from the crystal as relaxed in r²SCAN", "program": "Quantum ESPRESSO 7.5", "settings": {"double_counting": "following", "kelvin": 600, "anion_u": true}, "in_general": "Dynamical mean-field theory solves open d shells' density–density repulsion by quantum Monte Carlo, without magnetic order, spin–orbit coupling or correlations between atoms. It starts from DFT, with a fixed U lowering anions' p levels. U is from linear response (±0.5 eV), and J 70% of the atom's. Gaps are mostly within 1 eV of measurement (Fe₂O₃'s is nearly doubled), γ within about threefold. Some Mott insulators stay metallic. Its bands are r²SCAN's, or PBEsol's if that loop fails, lets a d count run away or loses a high spin. In our tests its gaps on r²SCAN's and PBEsol's bands differed by up to about 0.8 eV, either way. On r²SCAN's its γ was lower in 9 of 10 metals, typically by 15%, and so further below measurement in 8. On r²SCAN's bands over a third of the high-spin oxides of Mn, Fe and Co didn't settle, and so got no values. On PBEsol's, the fluoride MnF₂'s gap is 2 to 4 eV too narrow. Quantum ESPRESSO gives the bands and U. TRIQS gives the orbitals and lattice sums, and w2dynamics the Monte Carlo, which TRIQS repeats. Our own scripts run the loop, fit the self-energy, and derive gaps, masses and γ."}, "notes": ["Its times may leave out other runs that it had begun."], "structure": {"cell": {"a": 11.044, "b": 7.638, "c": 5.625}, "sites": [["Sr", "4c", 0.0394, 0.25, 0.0378], ["Ta", "8d", 0.1426, 0.5043, 0.5354], ["O", "4c", 0.1461, 0.25, 0.4695], ["O", "4c", 0.3702, 0.25, 0.1384], ["O", "8d", 0.0242, 0.5337, 0.2819], ["O", "8d", 0.2134, 0.0489, 0.859]], "relaxed_in": "r²SCAN", "starting_structure": "a measured one from the Crystallography Open Database"}, "notes_on_the_results": {"notes": ["In PBEsol without spin, the d shell of Ta has under 0.25 states in the nearest 1.5 eV of the filled bands or of the empty ones. That is this method's cut-off, so it finds no open shell to correlate."]}, "run_times": {"this_calculation": ["Quantum ESPRESSO, PBEsol ground state with its orbital projections (36 atoms): 94 s on 16 vCPUs (AMD EPYC)."]}}